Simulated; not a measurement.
{"formula": "TmVO4", "space_group": "I4_1/a", "property": "elastic stiffness", "method": {"name": "r²SCAN, from the stresses under strains of about 1% with the atoms relaxed, at 0 K", "program": "our DFT code", "known_error": "In our tests of r²SCAN on semiconductors and insulators without moments, the bulk modulus was typically 6% from the measured one (167 crystals), and the shear modulus 4%, mostly too high (57)."}, "notes": ["The constants are the independent ones, in Voigt's notation, with x along a and y in the plane of a and b.", "The first three moduli are a polycrystal's, as Hill's means of Reuss's and Voigt's bounds, and they give the sound speeds and the Debye temperature. The hydrostatic bulk modulus is a single crystal's, in the limit of zero pressure. The minimum conductivity is Cahill's estimate of what vibrations alone would carry in the same solid fully disordered, at high temperature, and isn't the crystal's.", "An elastically stable crystal can still have unstable vibrations.", "With 4f held in the core, any softening from those electrons' order or their response to a strain is left out. In our tests on 19 such crystals of trivalent lanthanides, eight of them elements, the bulk modulus was typically 4% from the measured one.", "The remaining notes are on the crystal's structure and ground state.", "Tm is calculated as trivalent, with its 4f electrons held in the core, so their moment and levels are left out. Its PAW file is pslibrary's, regenerated with an added f projector that was set by agreement with VASP.", "Tm's empty 4f level may really lie below the conduction band, and narrow the gap.", "The gap in r²SCAN is usually too narrow, unless a real 4f level lies inside it."], "caution": "The crystal's structure or ground state is in some doubt; see the notes after the results.", "structure": {"origin_choice": 2, "cell": {"a": 4.972, "c": 10.996}, "sites": [["Tm", "4a", 0, 0.25, 0.125], ["V", "4b", 0, 0.25, 0.625], ["O", "16f", 0.1494, 0.006, 0.2938]], "relaxed_in": "r²SCAN", "starting_structure": "a calculated one from the Open Quantum Materials Database"}, "values": {"bulk_modulus_GPa": 168, "shear_modulus_GPa": 68.4, "young_modulus_GPa": 181, "poisson_ratio": 0.32, "elastically_stable": true, "elastic_constants_GPa": {"C11": 284, "C12": 137, "C13": 109, "C33": 243, "C44": 64.0, "C66": 76.8, "C16": 30.8}, "density_g_per_cm3": 6.94, "hydrostatic_bulk_modulus_GPa": 167, "bulk_modulus_bounds_GPa": [167, 169], "shear_modulus_bounds_GPa": [65.6, 71.3], "universal_anisotropy_index": 0.45, "bulk_over_shear_modulus": 2.45, "young_moduli_along_x_y_z_GPa": [177, 177, 186], "linear_compressibilities_along_x_y_z_per_TPa": [1.71, 1.71, 2.59], "longitudinal_sound_speed_km_per_s": 6.11, "transverse_sound_speed_km_per_s": 3.14, "mean_sound_speed_km_per_s": 3.52, "debye_temperature_K": 466, "minimum_lattice_thermal_conductivity_W_per_m_K": 1.4}, "ground_state": {"method": "r²SCAN", "program": "our DFT code", "energy_above_hull_meV_per_atom": 22, "magnetic_order_without_4f_moments": "none"}, "notes_on_the_results": {"notes": ["The remaining notes are on the crystal's structure and ground state.", "The crystal lies 22 meV per atom above another structure of this formula, one from the Materials Project in space group I4_1/amd."]}, "run_times": {"this_property": ["Our DFT code, r²SCAN relaxation in a fixed cell for the elastic constants, 4 runs (12 atoms, 128 k-points, 5 steps): 11 to 16 s each on 16 vCPUs (AMD EPYC), summing to 54 s.", "Our DFT code, r²SCAN relaxation in a fixed cell for the elastic constants (12 atoms, 128 k-points, 1 step): 12 s on 4 vCPUs (AMD EPYC).", "Together these used 15 vCPU-minutes."]}}